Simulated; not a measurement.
{"material": "amorphous Ge₂₅Se₇₅", "family": "infrared chalcogenide glasses", "design": {"base": "Se", "second": "Ge", "second_percent": 25, "third": null, "third_percent": 0, "fourth": null, "fourth_percent": 0}, "nominal_atomic_percent": {"Ge": 25.0, "Se": 75.0}, "method": "One cell of this glass, which learned potentials quenched from the melt and DFT then relaxed. One cell's values scatter about the glass's. The melts were cooled under a load, which was chosen to bring six trial glasses near their measured densities. So fast a quench leaves more disorder than a real glass has, and the composition may really crystallise or unmix. VASP then calculated the cells in r²SCAN+rVV10 at one k-point, without spin. A cell counts as relaxed if no force is over 0.15 eV/Å. A learned potential proposes how the ions follow a strain or a field, and directions in which it slides are pinned. That can leave one cell's modulus a fifth too high. The moduli are Voigt's averages, an upper bound. Neighbours are counted within 0.4 Å of the sum of their covalent radii but not across four-membered rings, and their means are over the atoms. The mean bond length averages each kind of bond's median. The formation energy is from the elements' crystals and molecules, whose runs had their own cutoff and k-meshes, with no correction. The electrons' responses are plain r²SCAN's. The spectrum is of independent electrons on a finer mesh, with the empty bands raised by HSE06's shift. Tauc's line is fitted where α is 100,000 to 400,000 per cm. The index is at 1550 nm, from that spectrum alone. The index leaves out the defects' absorption, below the Tauc gap or under 0.25 eV in r²SCAN. A nearly gapless cell's index can be a fifth from the others'.", "check_against_measurements": {"summary": "Against measurements on chalcogenide films and glasses, this method's mean error, and its root-mean-square error in a change, were: density 3% low and 4% (32 cases, and 1 with no value); Young's modulus 14% low and 20% (32 cases); index 7% high and 11% (18 cases); dielectric constant κ 4% high and 24% (8 cases, and 2 with no value); Tauc gap 22% low and 29% (27 cases). Over amorphous materials of all sorts, they were 1% high and 2% for 50 bond lengths, and 1% high and 13% for 53 coordination numbers. Between like materials the Tauc gap did no better than predicting no change. There were too few cases to judge dielectric constant κ. No formation energy or thermal conductivity was compared.", "properties": {"density": {"bar": "met", "least_change_taken_as_resolved": "10%"}, "Young's modulus": {"bar": "missed, with an error in a change of 20%, against a bar of 13% and 44% for predicting no change", "least_change_taken_as_resolved": "22%"}, "refractive index": {"bar": "missed, with an error in a change of 11%, against a bar of 3.5% and 22% for predicting no change", "least_change_taken_as_resolved": "13%"}, "mean bond length": {"bar": "missed, with an error in a change of 2.7% among films, against a bar of 2% and 22% for predicting no change", "least_change_taken_as_resolved": "4%"}, "mean coordination number": {"bar": "missed, with an error in a change of 13% (15% among films), against a bar of 10% and 69% for predicting no change", "least_change_taken_as_resolved": "17%"}}, "failed": {"Tauc gap, between like materials": "an error in a change of 29%, against a bar of 9% and 24% for predicting no change"}}, "atoms_in_the_cell": {"Ge": 25, "Se": 75}, "density_g_per_cm3": 4.148, "youngs_modulus_gpa": 15.846, "mean_coordination": 2.5, "mean_bond_length_angstrom": 2.373, "formation_energy_ev_per_atom": -0.133, "bulk_modulus_gpa": 12.381, "shear_modulus_gpa": 6.158, "failures": [], "structure_from_the_learned_potential": {"cubic_cell_side_angstrom": 14.583, "positions_angstrom": {"Ge": [[11.561, 1.828, 9.044], [7.376, 6.543, 14.521], [9.07, 13.673, 12.927], [2.861, 3.038, 6.927], [2.752, 3.094, 11.844], [4.22, 8.003, 5.307], [13.358, 10.766, 8.76], [12.102, 13.628, 0.674], [10.611, 2.539, 1.434], [9.997, 7.847, 4.889], [4.751, 6.019, 8.029], [2.784, 2.507, 3.886], [7.08, 8.552, 3.046], [1.079, 7.731, 3.027], [12.742, 13.633, 8.454], [0.425, 0.292, 2.341], [7.368, 1.235, 14.3], [14.494, 8.258, 10.719], [5.622, 5.624, 11.527], [9.825, 8.849, 0.983], [1.441, 9.957, 0.924], [12.841, 5.103, 9.675], [0.714, 4.362, 2.011], [9.968, 2.072, 6.04], [11.326, 6.348, 7.321]], "Se": [[11.546, 2.95, 13.835], [10.855, 6.379, 9.649], [12.539, 5.008, 14.052], [0.461, 4.787, 14.18], [8.036, 0.532, 3.659], [4.408, 13.016, 6.488], [1.012, 2.777, 5.432], [1.985, 7.213, 5.154], [2.565, 5.132, 7.973], [4.696, 1.727, 12.013], [11.399, 10.008, 9.833], [5.226, 11.372, 10.05], [7.298, 6.246, 2.339], [3.027, 11.604, 1.546], [0.142, 8.884, 8.432], [11.42, 10.252, 14.564], [14.477, 13.831, 0.281], [1.758, 9.099, 11.992], [11.472, 13.79, 13.006], [5.043, 1.793, 14.363], [9.495, 5.752, 5.95], [1.096, 2.603, 13.553], [11.063, 7.882, 2.775], [5.668, 6.191, 5.861], [8.301, 1.206, 12.125], [4.599, 2.536, 5.387], [4.809, 9.153, 3.328], [10.891, 4.207, 3.122], [3.211, 1.401, 8.632], [13.2, 1.156, 7.429], [12.534, 9.226, 11.712], [5.241, 12.637, 4.308], [7.157, 4.653, 13.053], [1.491, 2.109, 10.058], [5.795, 7.994, 11.727], [11.842, 2.904, 4.807], [7.868, 10.078, 1.423], [11.652, 11.636, 1.883], [6.311, 4.846, 9.386], [2.253, 13.831, 6.213], [5.49, 7.885, 14.051], [8.218, 2.807, 1.279], [9.51, 7.277, 13.819], [3.473, 12.657, 10.964], [4.327, 13.241, 13.048], [12.417, 11.877, 6.894], [7.145, 12.686, 9.864], [4.469, 9.612, 7.033], [8.592, 11.816, 11.511], [3.29, 5.403, 12.018], [7.919, 13.608, 0.415], [14.516, 9.804, 2.765], [4.165, 8.173, 8.893], [4.487, 11.257, 14.312], [9.71, 3.016, 8.192], [12.611, 3.012, 10.781], [13.989, 6.031, 3.02], [2.276, 7.708, 0.976], [11.246, 0.447, 2.392], [14.084, 13.605, 4.196], [11.795, 8.444, 6.31], [13.953, 2.449, 2.353], [3.024, 4.373, 2.403], [0.582, 10.594, 13.38], [8.269, 13.427, 5.368], [0.138, 5.917, 10.849], [7.898, 2.53, 4.997], [10.835, 14.274, 9.743], [10.377, 14.288, 5.937], [1.274, 12.195, 4.722], [8.089, 9.183, 5.099], [13.256, 4.957, 7.354], [5.725, 0.004, 3.126], [2.757, 0.583, 2.458], [14.397, 12.624, 9.819]]}}, "structure_relaxed_by_dft": {"cubic_cell_side_angstrom": 14.577, "positions_angstrom": {"Ge": [[11.412, 2.127, 9.013], [7.529, 6.539, 14.116], [9.029, 13.711, 12.847], [2.796, 2.852, 7.059], [2.764, 3.103, 11.953], [4.586, 8.186, 5.049], [13.228, 10.954, 9.208], [11.988, 13.617, 0.678], [10.732, 2.508, 1.414], [10.339, 7.762, 4.417], [4.694, 5.91, 7.687], [2.86, 2.153, 4.055], [7.356, 8.466, 2.613], [1.128, 7.857, 3.188], [12.558, 13.845, 8.678], [0.317, 0.217, 2.486], [7.409, 1.302, 14.272], [0.051, 8.21, 10.847], [5.624, 5.567, 11.215], [10.117, 8.709, 0.542], [1.19, 9.981, 1.018], [12.923, 5.318, 9.495], [0.972, 4.27, 2.268], [9.845, 1.937, 5.956], [11.624, 6.478, 6.964]], "Se": [[11.955, 2.904, 13.918], [11.167, 6.873, 9.247], [12.737, 5.02, 14.21], [0.713, 4.864, 14.424], [7.616, 0.46, 3.924], [3.615, 12.374, 6.905], [1.018, 2.629, 5.478], [2.238, 8.554, 5.191], [2.512, 5.059, 7.881], [4.663, 1.691, 12.067], [11.474, 10.196, 10.624], [5.078, 11.271, 10.466], [7.405, 6.167, 1.925], [2.722, 11.557, 1.913], [0.112, 9.175, 8.681], [11.814, 10.217, 14.445], [14.375, 13.8, 0.372], [1.866, 8.992, 12.215], [11.426, 13.937, 12.987], [5.09, 1.868, 14.437], [9.735, 5.839, 5.705], [1.163, 2.669, 13.76], [11.083, 7.292, 2.214], [5.389, 5.959, 5.402], [8.164, 1.183, 12.011], [4.589, 2.154, 5.662], [5.138, 9.161, 2.967], [11.004, 4.119, 3.155], [2.931, 1.273, 8.841], [13.17, 1.298, 7.603], [12.526, 8.531, 11.915], [5.013, 12.431, 4.977], [7.214, 4.617, 12.719], [1.326, 2.197, 10.269], [5.776, 7.951, 11.338], [11.826, 2.734, 4.846], [8.165, 9.956, 0.963], [11.412, 11.599, 1.769], [6.265, 4.739, 9.067], [1.761, 13.672, 6.47], [5.696, 7.97, 13.676], [8.434, 2.989, 0.997], [9.702, 7.168, 13.354], [3.362, 12.578, 11.372], [4.18, 13.256, 13.466], [12.012, 11.918, 7.41], [6.928, 12.603, 9.892], [5.473, 9.386, 6.914], [8.62, 11.877, 11.337], [3.357, 5.397, 11.988], [7.934, 13.67, 0.378], [14.167, 9.633, 2.771], [4.205, 8.134, 8.437], [4.383, 11.35, 0.253], [9.65, 3.251, 7.98], [12.306, 3.421, 10.761], [14.414, 5.888, 3.557], [2.18, 7.795, 1.037], [11.147, 0.405, 2.426], [13.647, 13.687, 4.24], [12.213, 8.441, 5.729], [14.035, 2.473, 2.428], [3.275, 3.992, 2.543], [0.771, 10.721, 13.347], [7.08, 13.325, 5.661], [0.305, 5.879, 10.721], [7.898, 2.689, 4.821], [10.65, 0.056, 9.855], [9.896, 14.234, 6.008], [0.719, 12.182, 4.879], [8.465, 9.166, 4.586], [13.438, 4.956, 7.213], [5.713, 0.64, 2.655], [2.66, 0.143, 2.799], [14.269, 12.921, 10.058]]}}, "run_times": ["melt and quench on a learned NEP in LAMMPS, and an anneal on PET-MAD-S 1.6, 6 runs (100 atoms): 773 to 812 s each on 4 vCPUs (AMD EPYC).", "r²SCAN+rVV10 relaxation in VASP, 6 runs (100 atoms): 304 to 6,963 s each on 16 vCPUs (AMD EPYC).", "r²SCAN response to a field in VASP, 4 runs (100 atoms): 1,113 to 3,417 s each on 16 vCPUs (AMD EPYC, Intel Xeon).", "r²SCAN+rVV10 force constants in VASP, 4 runs (100 atoms): 446 to 723 s each on 16 vCPUs (AMD EPYC, Intel Xeon).", "r²SCAN+rVV10 elastic constants in VASP, 6 runs (100 atoms): 644 to 1,140 s each on 16 vCPUs (AMD EPYC, Intel Xeon).", "HSE06 levels in VASP, 4 runs (100 atoms): 170 to 232 s each on 16 vCPUs (AMD EPYC).", "r²SCAN optical spectrum in VASP, 4 runs (100 atoms): 441 to 641 s each on 16 vCPUs (AMD EPYC)."]}